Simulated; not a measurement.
{"formula": "Ag2Se", "space_group": "P4/nmm", "property": "spin–orbit splittings at the band edges", "method": {"name": "r²SCAN with spin–orbit coupling", "program": "dft", "known_error": "In our tests on 11 semiconductors with no atom heavier than tellurium, r²SCAN's split-off energies were typically 5% under the measured ones (in Carrier and Wei, arXiv:cond-mat/0403409), while its gaps are usually too narrow, and its spin splittings have had only one test against measurement (Sakano et al., arXiv:1205.3005)."}, "notes": ["The bands, and so the gap, were made self-consistent with spin–orbit coupling, with no atom moved.", "The crystal has an inversion, which with time reversal keeps every level twofold, so no band's spins are split.", "The remaining notes are on the crystal's structure and ground state.", "r²SCAN+rVV10 puts Cu's and Ag's filled d levels too high, so such a compound's gap is typically 0.6 to 1.1 eV too narrow, and can close."], "structure": {"origin_choice": 2, "cell": {"a": 5.79, "c": 4.157}, "sites": [["Ag", "4d", 0, 0, 0], ["Se", "2c", 0.25, 0.25, 0.3687]], "relaxed_in": "r²SCAN+rVV10", "starting_structure": "a guess, made by putting other elements into another crystal's structure, and relaxing or resizing it with learned potentials"}, "values": {"r²SCAN_gap_without_the_coupling_eV": 0.53, "r²SCAN_gap_with_the_coupling_eV": 0.49, "valence_top_at": "Z", "conduction_bottom_at": "Γ", "valence_spin_splitting_meV": 0, "valence_spin_splitting_coefficient_α_eV_Å": 0, "conduction_spin_splitting_meV": 0, "conduction_spin_splitting_coefficient_α_eV_Å": 0}, "measured": ["Measured on Ag2Se (P212121): band gap 0.07 eV (approximate).", "Measured on Ag2Se (phase not stated): band gap 0.15 eV (298 K, direct).", "Measured on Ag2Se (P212121): band gap 0.08 eV (293 K)."], "ground_state": {"method": "r²SCAN+rVV10", "program": "dft", "energy_above_hull_meV_per_atom": 50, "magnetic_order": "none"}, "notes_on_the_results": {"notes": ["Without the coupling, neither edge is a threefold level that lies clear of the other bands, so no split-off energy is given.", "The remaining notes are on the crystal's structure and ground state.", "The crystal's relaxation began in space group P2_1/m with 6 atoms in the primitive cell, and ended within 0.03 Å of the higher symmetry of space group P4/nmm.", "The crystal lies 50 meV per atom above another structure of this formula, a measured one (COD 2230972) in space group P2_12_12_1."]}, "run_times": {"this_property": ["r²SCAN single point, 2 runs (6 atoms): 8 s (72 k-points) and 13 s (280 k-points) on 4 vCPUs (AMD EPYC).", "r²SCAN single point with band energies (6 atoms, 160 k-points, bands at 265 k-points): 7 s on 16 vCPUs (AMD EPYC).", "r²SCAN single point with band energies, 2 runs (6 atoms, 160 k-points): 9 s (bands at 10 k-points) and 13 s (bands at 43 k-points) on 4 vCPUs (AMD EPYC).", "r²SCAN+SOC single point with band energies (6 atoms, 112 k-points, with a search for the band edges over many further k-points): 13 s on 16 vCPUs (AMD EPYC).", "Together these used 8.2 vCPU-minutes."]}}